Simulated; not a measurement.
{"material": "amorphous Ta₀.₇Al₀.₃O₂.₂ on 4H-SiC", "family": "amorphous insulators on GaN and silicon carbide", "design": {"channel": "4H-SiC", "host": "Ta", "guest": "Al", "share": 0.3, "nitrogen": 0}, "what": "one cell of amorphous Ta₀.₇Al₀.₃O₂.₂", "formula": "Al9Ta21O66", "method": "Quenched from the melt with the learned potential PET-MAD, which also gave the vibrations, and relaxed with its cell in r²SCAN (our DFT code). The gap with vibrations is from one snapshot, so its difference from the gap at rest is noisy. A gap is at Γ. It passes over one filled level for every 20 anions, and up to as many empty ones that are spread over fewer than ten atoms. The optical permittivity is from r²SCAN in VASP.", "check_against_measurements": {"summary": "Barriers for holes were compared with 18 photoemission values from three groups, mostly of simple oxides on GaN. A change of insulator within one group's values was 0.63 eV off, against 1.03 eV for predicting no change, but among the metal oxides alone it was hardly better than predicting no change. Barriers for electrons failed the same check (1.6 eV off, no better than no change), and oxynitrides, the interface's own dipole and the other properties are unchecked.", "properties": {"barrier for holes": {"bar": "missed, with an error in a change of 0.63 eV, where 0.5 was allowed and predicting no change gives 1.03", "least_change_taken_as_resolved": "0.65 eV"}}, "failed": {"barrier for electrons": "an error in a change of 1.63 eV, against a bar of 0.50 and 1.60 for predicting no change"}}, "known_limit": "Against 12 measured cases on GaN and SiC, ten of this method's conduction edges were within about 0.8 eV, as often high as low. MgO's was about 3 eV too low, and that of an oxide of Al and Ti 1.5 eV too high. So a change in the barrier for electrons between insulators was no better than predicting none.", "caveats": ["By our own rule, a cell is partly crystallised if its cations' strongest Bragg peak is over half a perfect crystal's. Glassy ones have 0.15 to 0.4 of it, and some lie between.", "The hybrid's gaps of these glasses can miss those of real films by about 2 eV either way. Silica's is 9.9 eV against a measured 8.9 (Afanas'ev and Stesmans, 2000), and MgO's barriers on GaN are 2.3 eV for holes and 0.1 for electrons, against a measured 1.2 and 2.8 (Supardan and colleagues, 2019)."], "quench_ps": 14.1, "partly_crystallised": false, "density_g_cm3": 5.823, "optical_permittivity_zz": 3.214, "gap_ev": {"r2scan": 4.145, "hse06": 5.241, "dielectric_dependent_pbe0": 6.595, "dielectric_dependent_pbe0_with_vibrations": 6.197}, "cations": {"Al": {"anions_around": 4.111, "median_bond_angstrom": 1.776}, "Ta": {"anions_around": 5.429, "median_bond_angstrom": 1.931}}, "largest_force_left_ev_angstrom": 0.053, "structure_from_learned_potential": {"lattice_angstrom": [[11.351, 0.0, 0.0], [0.0, 11.351, 0.0], [0.0, 0.0, 11.351]], "sites_fractional": [["Ta", 0.3308, 0.3933, 0.6782], ["Al", 0.0221, 0.0333, 0.0769], ["O", 0.4923, 0.4156, 0.5792], ["Al", 0.6211, 0.1804, 0.0445], ["O", 0.4978, 0.0312, 0.7307], ["O", 0.4856, 0.6472, 0.5711], ["O", 0.5529, 0.3729, 0.3566], ["Ta", 0.0654, 0.5038, 0.5672], ["O", 0.7558, 0.4935, 0.9678], ["O", 0.7017, 0.8877, 0.8717], ["O", 0.9853, 0.4808, 0.7102], ["O", 0.3029, 0.1005, 0.8755], ["Ta", 0.0505, 0.3131, 0.7526], ["O", 0.6355, 0.6699, 0.1214], ["O", 0.4598, 0.2751, 0.7459], ["O", 0.8349, 0.7615, 0.4571], ["O", 0.7643, 0.0067, 0.4532], ["O", 0.0833, 0.913, 0.402], ["O", 0.6572, 0.2311, 0.5486], ["O", 0.9442, 0.1045, 0.1943], ["Al", 0.0862, 0.0349, 0.6522], ["O", 0.8779, 0.8323, 0.7178], ["Ta", 0.4338, 0.3463, 0.2135], ["O", 0.005, 0.6975, 0.2835], ["Ta", 0.9322, 0.2229, 0.3079], ["O", 0.0918, 0.2059, 0.3648], ["Ta", 0.2589, 0.8837, 0.4526], ["O", 0.9367, 0.9845, 0.9535], ["O", 0.3874, 0.5479, 0.3879], ["O", 0.338, 0.2698, 0.0962], ["Al", 0.4438, 0.9933, 0.2943], ["Ta", 0.3082, 0.622, 0.2685], ["Ta", 0.815, 0.15, 0.5962], ["Ta", 0.239, 0.183, 0.4356], ["O", 0.1548, 0.1032, 0.0619], ["O", 0.3926, 0.0154, 0.1471], ["O", 0.406, 0.7304, 0.1966], ["Ta", 0.0007, 0.5313, 0.2429], ["O", 0.813, 0.5821, 0.2569], ["O", 0.2102, 0.3593, 0.7881], ["O", 0.8269, 0.7564, 0.0232], ["Ta", 0.7071, 0.0157, 0.2721], ["Ta", 0.382, 0.6888, 0.6945], ["Ta", 0.3165, 0.1162, 0.0408], ["O", 0.1129, 0.9086, 0.7325], ["O", 0.1655, 0.5366, 0.2245], ["O", 0.8289, 0.9002, 0.2552], ["Ta", 0.8104, 0.8841, 0.5658], ["O", 0.2896, 0.7993, 0.5926], ["O", 0.5007, 0.1381, 0.962], ["O", 0.6568, 0.8274, 0.6047], ["O", 0.2359, 0.5047, 0.5863], ["O", 0.8602, 0.2486, 0.7175], ["Ta", 0.7932, 0.3607, 0.8697], ["Ta", 0.8697, 0.8509, 0.8926], ["O", 0.9919, 0.5076, 0.4199], ["O", 0.397, 0.4956, 0.1694], ["O", 0.3304, 0.2786, 0.3327], ["O", 0.2354, 0.6916, 0.7903], ["O", 0.7543, 0.1934, 0.3083], ["O", 0.9593, 0.3432, 0.8937], ["Al", 0.5555, 0.7462, 0.2289], ["O", 0.9979, 0.7371, 0.88], ["Ta", 0.0913, 0.7509, 0.7448], ["Ta", 0.9897, 0.8558, 0.2815], ["O", 0.5704, 0.2895, 0.1411], ["O", 0.301, 0.0485, 0.3579], ["O", 0.6929, 0.066, 0.1197], ["O", 0.8922, 0.2291, 0.4741], ["O", 0.3026, 0.2652, 0.5674], ["O", 0.554, 0.1027, 0.3399], ["O", 0.9519, 0.5598, 0.0889], ["O", 0.0562, 0.6756, 0.6021], ["O", 0.5835, 0.8995, 0.2553], ["O", 0.6846, 0.3893, 0.7495], ["Ta", 0.5431, 0.5307, 0.4638], ["Al", 0.757, 0.6393, 0.3923], ["Al", 0.584, 0.3207, 0.6595], ["O", 0.7281, 0.0236, 0.6789], ["O", 0.605, 0.6667, 0.3542], ["O", 0.2313, 0.7415, 0.3605], ["O", 0.0767, 0.1533, 0.7466], ["O", 0.4851, 0.788, 0.774], ["O", 0.2005, 0.0419, 0.5469], ["O", 0.4136, 0.8805, 0.4031], ["Ta", 0.7832, 0.6097, 0.0853], ["Al", 0.4393, 0.1403, 0.821], ["O", 0.9382, 0.0219, 0.5936], ["Al", 0.624, 0.2363, 0.3893], ["O", 0.3965, 0.5316, 0.754], ["Ta", 0.6034, 0.91, 0.741], ["O", 0.7069, 0.529, 0.4898], ["O", 0.9472, 0.3651, 0.2337], ["O", 0.7295, 0.2413, 0.9519], ["O", 0.0593, 0.8974, 0.1435], ["O", 0.0764, 0.3324, 0.5829]]}, "structure_after_r2scan": {"lattice_angstrom": [[11.359, 0.069, -0.163], [0.069, 11.234, -0.21], [-0.163, -0.21, 11.4]], "sites_fractional": [["Ta", 0.3337, 0.4019, 0.6821], ["Al", 0.0271, 0.0222, 0.0839], ["O", 0.4928, 0.4181, 0.5812], ["Al", 0.6233, 0.1722, 0.0421], ["O", 0.497, 0.0421, 0.7174], ["O", 0.4876, 0.651, 0.5751], ["O", 0.5509, 0.3714, 0.3578], ["Ta", 0.0659, 0.5058, 0.5682], ["O", 0.7499, 0.4826, 0.9748], ["O", 0.7024, 0.8984, 0.8685], ["O", 0.9944, 0.4928, 0.7155], ["O", 0.3008, 0.1001, 0.8678], ["Ta", 0.0563, 0.3248, 0.7589], ["O", 0.6343, 0.6695, 0.1223], ["O", 0.459, 0.2811, 0.7486], ["O", 0.8312, 0.7568, 0.4596], ["O", 0.7642, 0.0052, 0.4538], ["O", 0.083, 0.9188, 0.4017], ["O", 0.6575, 0.2323, 0.5481], ["O", 0.9512, 0.0908, 0.2053], ["Al", 0.091, 0.0415, 0.6509], ["O", 0.8814, 0.8344, 0.7189], ["Ta", 0.4326, 0.3396, 0.2126], ["O", 0.003, 0.6942, 0.2928], ["Ta", 0.9307, 0.2216, 0.3096], ["O", 0.0918, 0.2173, 0.3668], ["Ta", 0.2617, 0.8882, 0.4498], ["O", 0.9329, 0.9854, 0.9623], ["O", 0.3855, 0.5526, 0.3883], ["O", 0.3331, 0.2636, 0.0924], ["Al", 0.4426, 0.9913, 0.2928], ["Ta", 0.3059, 0.6193, 0.2653], ["Ta", 0.818, 0.1522, 0.5941], ["Ta", 0.2405, 0.1871, 0.4341], ["O", 0.1582, 0.0888, 0.0604], ["O", 0.3954, 0.0123, 0.1439], ["O", 0.4016, 0.7258, 0.1944], ["Ta", 0.998, 0.5265, 0.2446], ["O", 0.8109, 0.5779, 0.2567], ["O", 0.2178, 0.3688, 0.7927], ["O", 0.8203, 0.7494, 0.013], ["Ta", 0.7052, 0.0103, 0.2713], ["Ta", 0.3829, 0.6992, 0.6951], ["Ta", 0.3173, 0.1078, 0.0341], ["O", 0.1155, 0.9143, 0.7282], ["O", 0.1622, 0.5293, 0.2274], ["O", 0.8269, 0.8916, 0.2559], ["Ta", 0.8106, 0.884, 0.5669], ["O", 0.2945, 0.8058, 0.5886], ["O", 0.5015, 0.1306, 0.9567], ["O", 0.6577, 0.8297, 0.6038], ["O", 0.2361, 0.5093, 0.5873], ["O", 0.8628, 0.2536, 0.7185], ["Ta", 0.7931, 0.3492, 0.8734], ["Ta", 0.8679, 0.8505, 0.8951], ["O", 0.9899, 0.5004, 0.42], ["O", 0.3953, 0.4894, 0.1691], ["O", 0.3305, 0.2763, 0.3302], ["O", 0.2355, 0.7013, 0.7843], ["O", 0.7526, 0.1892, 0.3088], ["O", 0.9609, 0.3514, 0.8967], ["Al", 0.5509, 0.7406, 0.2303], ["O", 0.0038, 0.7449, 0.8824], ["Ta", 0.0868, 0.7576, 0.7434], ["Ta", 0.9905, 0.854, 0.281], ["O", 0.5683, 0.2809, 0.141], ["O", 0.2988, 0.0472, 0.3545], ["O", 0.691, 0.0565, 0.1194], ["O", 0.893, 0.2291, 0.4746], ["O", 0.3063, 0.2715, 0.5656], ["O", 0.5526, 0.1023, 0.3389], ["O", 0.9502, 0.5591, 0.0916], ["O", 0.0527, 0.6801, 0.5975], ["O", 0.5809, 0.8952, 0.255], ["O", 0.6822, 0.3853, 0.7561], ["Ta", 0.542, 0.5311, 0.4671], ["Al", 0.754, 0.6335, 0.3917], ["Al", 0.5814, 0.3195, 0.6606], ["O", 0.7309, 0.03, 0.6776], ["O", 0.6011, 0.6613, 0.3541], ["O", 0.2293, 0.7463, 0.3537], ["O", 0.0817, 0.163, 0.7473], ["O", 0.4859, 0.8024, 0.7739], ["O", 0.2028, 0.049, 0.5458], ["O", 0.4157, 0.881, 0.4007], ["Ta", 0.7806, 0.6073, 0.085], ["Al", 0.4354, 0.144, 0.8173], ["O", 0.9406, 0.0238, 0.5948], ["Al", 0.6243, 0.2354, 0.39], ["O", 0.402, 0.5417, 0.7559], ["Ta", 0.605, 0.9208, 0.7363], ["O", 0.7067, 0.5274, 0.49], ["O", 0.9398, 0.359, 0.2291], ["O", 0.7334, 0.228, 0.9527], ["O", 0.0607, 0.8826, 0.1431], ["O", 0.076, 0.3344, 0.5887]]}, "run_times": ["r²SCAN and HSE06 on the channel's crystal in our DFT code (8 atoms): 8 s on 16 vCPUs (Intel Xeon).", "melt, quench and vibrations of the glass with PET-MAD, 6 runs (96 atoms): 1,826 to 2,094 s each on 4 vCPUs (AMD EPYC).", "r²SCAN relaxation of the glass in our DFT code, 6 runs (96 atoms): 164 to 780 s each on 16 vCPUs (AMD EPYC).", "levels of the glass in our DFT code, once with HSE06 and twice with dielectric-dependent PBE0, 6 runs (96 atoms): 174 to 640 s each on 16 vCPUs (AMD EPYC, Intel Xeon).", "melt and quench of the insulator on the channel with PET-MAD, 10 runs (276 atoms): 611 to 3,280 s each on 16 vCPUs (AMD EPYC, Intel Xeon).", "r²SCAN relaxation of the stack in our DFT code, 10 runs (372 atoms): 207 to 531 s each on 16 vCPUs (AMD EPYC, Intel Xeon)."]}